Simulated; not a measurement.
{"formula": "TlUCl5", "space_group": "C2/c", "property": "electric field gradients and quadrupole couplings", "method": {"name": "r²SCAN+U (U = 1 eV on uranium)", "program": "dft", "known_error": "In our tests on 74 crystals, none a known magnet or with a U, 83 quadrupole couplings lay typically 10% from the measured ones, but small ones can be far off, and in four salts with nearly degenerate d orbitals Fe's Mössbauer splittings were mostly 1.6 to 3 times too large."}, "notes": ["The gradients are for atoms at rest. Vzz is the tensor's principal value of largest size. A coupling is the size of eQVzz/h, for the isotope's tabulated quadrupole moment Q (Stone, IAEA, INDC(NDS)-0833, 2021). A site's number counts its element's sites in the structure's order.", "Spin–orbit coupling is left out, which can move the gradients at and beside Tl and U. In our tests it moved some heavy elements' by next to nothing, and Bi's in Bi₂Se₃ by over half.", "We haven't compared a gradient at Tl with measurement, so the known error doesn't cover it.", "The gradients are those of the magnetic state, whose order, uneven filling of the orbitals or slight distortion can give a site a gradient or an asymmetry that the structure's symmetry forbids. Where it makes a site's atoms differ, the largest is given. An NQR line leaves out the hyperfine field of that order, which would split it.", "The remaining notes are on the crystal's structure and ground state.", "The ground state's moments on uranium are the spins alone, without the orbital moments that spin–orbit coupling brings. The real moments on uranium, and their order, may be quite different, or they may vanish.", "In our tests on UO₂, CeO₂ and CeF₃, the gap in r²SCAN+U was about 1 to 3 eV too narrow (against the measured gaps in Chen and Kaltsoyannis, J. Phys. Chem. C 126, 11426, 2022; Lukens et al., Chemical Science, 2023; and Itoh et al., Journal of Luminescence, 2009).", "With spin–orbit coupling a gap in r²SCAN+U is usually too narrow, so it needn't be nearer the real one than the gap without.", "r²SCAN+U can choose the wrong magnetic order, or give one to a crystal that really has none."], "caution": "Some of these results are doubtful; see the notes after them.", "values": {"sites": {"Tl": {"Vzz_1e21_V_per_m2": -3.5, "asymmetry": 0.18}, "U": {"Vzz_1e21_V_per_m2": null}, "Cl1": {"Vzz_1e21_V_per_m2": 7.98, "asymmetry": 0.51, "Vzz_axis": "along c (towards a neighbouring U)", "isotope": "35Cl", "quadrupole_coupling_size_MHz": 15.8, "highest_NQR_line_MHz": 8.22}, "Cl2": {"Vzz_1e21_V_per_m2": -3.93, "asymmetry": 0.83, "Vzz_axis": "at 83° to its shortest bond (to U)", "isotope": "35Cl", "quadrupole_coupling_size_MHz": 7.76, "highest_NQR_line_MHz": 4.3}, "Cl3": {"Vzz_1e21_V_per_m2": 4.66, "asymmetry": 0.12, "Vzz_axis": "towards a neighbouring U", "isotope": "35Cl", "quadrupole_coupling_size_MHz": 9.2, "highest_NQR_line_MHz": 4.61}}}, "structure": {"cell": {"a": 11.925, "b": 8.185, "c": 10.807, "beta": 113.46}, "sites": [["Tl", "4e", 0, 0.4752, 0.25], ["U", "4a", 0, 0, 0], ["Cl", "4e", 0, 0.0681, 0.25], ["Cl", "8f", 0.0897, 0.2927, 1.0117], ["Cl", "8f", 0.2147, 0.1222, 0.6213]], "relaxed_in": "r²SCAN+U (U = 1 eV on uranium)", "starting_structure": "a calculated one from the Alexandria database"}, "ground_state": {"method": "r²SCAN+U", "program": "dft", "energy_above_hull_meV_per_atom": 32, "magnetic_order": "antiferromagnetic"}, "notes_on_the_results": {"notes": ["In 10²¹ V/m², Vzz comes out as +23.4 (asymmetry 0.37) at U. That isn't given as a value, since the f shell may be partly filled, and this calculation can't be relied on for which of its orbitals are filled.", "By Löwdin's projections, Cl1's p orbital along the axis of Vzz holds 1.69 electrons, and the two across it 1.84 each on average; Cl2's p orbital along the axis of Vzz holds 1.84 electrons, and the two across it 1.76 each on average; Cl3's p orbital along the axis of Vzz holds 1.70 electrons, and the two across it 1.82 each on average. These counts move charge from anions to cations, so they compare only between sites with like neighbours, and to about 0.03 electron. In our tests an imbalance of under 0.2 electron followed the gradient poorly.", "Where the asymmetry is near 1, Vzz's sign and axis say little.", "The remaining notes are on the crystal's structure and ground state.", "The electrons with a U may settle in several states, and this is the lowest that a search found in this cell."]}, "run_times": {"this_property": ["r²SCAN+U single point with electric field gradients (14 atoms, 75 k-points, spin-polarised): 1.8 min on 16 vCPUs (Intel Xeon).", "r²SCAN+U single point (14 atoms, 75 k-points, spin-polarised): 2.0 min on 16 vCPUs (Intel Xeon).", "Together these used 60 vCPU-minutes."]}}